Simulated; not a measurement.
{"formula": "V2CoIrGe2", "space_group": "Pm", "property": "effective masses", "method": {"name": "r²SCAN without spin–orbit coupling or phonons, as the bare bands' conductivity masses, averaged over each edge's carriers at 300 K", "program": "The DFT code and BoltzTraP2 26.3.1", "known_error": "We have no test on the edges of a gap that may lie between d levels, whose masses depend strongly on the functional."}, "notes": ["A carrier's mass is the harmonic mean over directions.", "The distance to the next band is the least at one k-point, among the states within 0.1 eV of the edge.", "Spin–orbit coupling on its heavy atoms can change the masses markedly.", "Coordinates of k are in the reciprocal axes of the conventional cell.", "The remaining notes are on the crystal's structure and ground state.", "r²SCAN puts the magnetic metals Cr, Fe and Co too low in energy beside many of their compounds, so one that has been made can seem unstable, most of all where that element is among its competing phases.", "In an intermetallic compound, boride, carbide or silicide of a transition metal, the gap in r²SCAN can be too wide as well as too narrow."], "caution": "Some of these results are doubtful; see the notes after them.", "structure": {"cell": {"a": 6.925, "b": 3.976, "c": 13.237, "beta": 99.64}, "sites": [["V", "1a", 0, 0, 0], ["V", "1a", 0.2393, 0, 0.7494], ["V", "1a", 0.4861, 0, 0.4845], ["V", "1a", 0.7524, 0, 0.2479], ["V", "1b", 0.2333, 0.5, 0.2461], ["V", "1b", 0.4777, 0.5, 0.9928], ["V", "1b", 0.738, 0.5, 0.7444], ["V", "1b", 0.9878, 0.5, 0.4848], ["Co", "1a", 0.0551, 0, 0.1848], ["Co", "1a", 0.2984, 0, 0.9333], ["Co", "1a", 0.8037, 0, 0.4266], ["Co", "1b", 0.2995, 0.5, 0.4252], ["Ir", "1a", 0.5485, 0, 0.6779], ["Ir", "1b", 0.0507, 0.5, 0.6796], ["Ir", "1b", 0.5531, 0.5, 0.1827], ["Ir", "1b", 0.8024, 0.5, 0.9346], ["Ge", "1a", 0.1166, 0, 0.3681], ["Ge", "1a", 0.3531, 0, 0.1172], ["Ge", "1a", 0.6008, 0, 0.8711], ["Ge", "1a", 0.8597, 0, 0.6062], ["Ge", "1b", 0.1239, 0.5, 0.8731], ["Ge", "1b", 0.358, 0.5, 0.6055], ["Ge", "1b", 0.6174, 0.5, 0.3736], ["Ge", "1b", 0.8795, 0.5, 0.1258]], "relaxed_in": "r²SCAN", "starting_structure": "a calculated one from the Open Quantum Materials Database"}, "values": {"electron_mass_mₑ": 0.5, "electron_masses_by_direction_mₑ": {"at 3° from c": 0.51, "across that direction": 0.49}, "electron_density_of_states_mass_mₑ": 1.0, "effective_density_of_conduction_states_at_300_K_per_cm3": 2.6e+19, "conduction_bottom_at": "Γ", "distance_to_the_next_conduction_band_eV": 0.0, "hole_mass_mₑ": 1.8, "hole_masses_by_direction_mₑ": {"at 2° from a": 1.4, "along b": 1.5, "at 2° from the normal to the ab plane": 2.9}, "hole_density_of_states_mass_mₑ": 3.0, "effective_density_of_valence_states_at_300_K_per_cm3": 1.3e+20, "valence_top_at": "Γ", "distance_to_the_next_valence_band_eV": 0.01}, "ground_state": {"method": "r²SCAN", "program": "dft", "energy_above_hull_meV_per_atom": 26, "magnetic_order": "none"}, "notes_on_the_results": {"notes": ["HSE06 puts the conduction bottom at zone-boundary point k = (0.5, 0.5, −0.5), so the electrons' masses may differ from these.", "HSE06 puts the valence top at zone-boundary point k = (0.5, 0.5, −0.5), so the holes' masses may differ from these.", "The gap of these bands, 0.63 eV, is well under HSE06's with spin–orbit coupling, 1.31, but HSE06 can overstate the gaps of such compounds, so either may be the nearer."]}, "run_times": {"this_property": ["r²SCAN single point with band energies, 6 runs (24 atoms, 70 k-points): from 31 s (bands at 50 k-points) to 2.6 min (bands at 320 k-points) on 16 vCPUs (AMD EPYC), summing to 9.8 min.", "BoltzTraP2, band interpolation and Boltzmann transport (24 atoms, 15 bands, 669 irreducible k-points): 49 s on 4 vCPUs (AMD EPYC).", "Together these used 2.7 vCPU-hours."]}}